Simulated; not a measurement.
{"formula": "ZnS", "space_group": "F-43m", "property": "barrier to an ion's migration", "of": {"ion": "Zn", "charge": 2, "mechanism": "vacancy", "path": "the easiest"}, "method": {"name": "r²SCAN in a supercell, on paths from nudged elastic bands in the learned potential PET-MAD", "program": "The DFT code, with UPET 0.3.1 and ASE 3.30 for the paths", "known_error": "For doubly charged ions in crystals without moments we have compared only four barriers with measurements, which plain r²SCAN missed by 0.1 to 0.3 eV, three of them too low."}, "notes": ["The barrier is the least energy, above the lowest form of one isolated vacancy, at which the hops that were found join into an endless path. The energy to make the vacancy, its binding to other defects, and zero-point motion are left out.", "The supercell has 54 atoms and repeats every 11.4 Å, with the crystal's lattice held. The vacancy is made by removing Zn²⁺, against a uniform background charge, so no polaron goes with it.", "The potential's own values and the size corrections come from structures that the learned potential PET-MAD relaxed and DFT didn't. The potential was trained on r²SCAN, and has no notion of charge.", "Each energy has its own size correction, for the strain between the defect and its periodic copies, which the potential finds in a cell of 324 atoms. By a sum over point charges, the charge's interaction with its copies makes the barrier too high by about 0.8 eV divided by the static permittivity, which wasn't calculated.", "Fixed settings of the search for hops, unless a run says otherwise: BFGS relaxes the defect's forms to 0.015 eV/Å or for 150 steps, whichever comes first. A band starts with 5 to 9 images between its ends, and has springs of 1 eV/Å² and the improved tangent. FIRE moves it to 0.3 eV/Å or for 25 steps, and then, with its top image climbing and looser limits for the others, to 0.04 eV/Å or for 80 steps. A band that passes a resting place is split there. A top image that hasn't settled is then moved on its own, by BFGS. A hop is given up if its ends relax to other places, if over 0.12 eV/Å is left on its top image, or if an atom jumps over 2.2 Å between images. In a larger cell BFGS relaxes each form and saddle to 0.01 eV/Å or for 110 steps, with a saddle kept from moving along its band. Any band still running 120 minutes into the search is stopped, and so is any relaxation at 180 minutes.", "Fixed settings of DFT's correction of a hop: it takes up to 10 quasi-Newton steps, which start from the potential's force constants and move no atom over 0.2 Å. They end once the next is predicted to change the energy by under 0.02 eV, or 0.06 after the last that is allowed, and that change is added. A saddle whose first forces reach 0.15 eV/Å (rms) is also tested by a step off it.", "The remaining notes are on the crystal's structure and ground state.", "The gap in r²SCAN is typically 20 to 30% too narrow, by our tests."], "caution": "Some of these results are doubtful; see the notes after them.", "structure": {"cell": {"a": 5.39}, "sites": [["Zn", "4a", 0, 0, 0], ["S", "4c", 0.25, 0.25, 0.25]], "relaxed_in": "r²SCAN", "starting_structure": "a measured one from the Crystallography Open Database"}, "values": {"barrier_eV": 1.27, "path_crosses_the_crystal": "in all three directions", "hops_calculated_in_DFT": [{"between": "two Zn sites", "length_Å": 3.81, "direction": "along ⟨110⟩", "saddle_above_the_lowest_form_eV": 1.27}], "neighbours_of_the_moving_ion": {"at_the_limiting_saddle": "1 S at 2.20 Å, 4 more S at 2.64 Å and 2 Zn at 3.06 Å", "nearest_other_atom_there": "S at 3.59 Å", "nearest_S_there_had_they_not_moved": "1.89 Å", "nearest_S_when_it_is_on_its_lattice_site": "4 at 2.33 Å"}, "size_correction_in_the_barrier_eV": 0.02, "by_the_learned_potential_alone": {"barrier_eV": 1.26, "energies_along_the_limiting_hop_without_size_correction_eV": [0.0, 0.2, 0.62, 1.05, 1.24, 1.09, 0.67, 0.21, 0.0], "limiting_hop_bows_by_Å": 0.7}}, "ground_state": {"method": "r²SCAN", "program": "dft", "energy_above_hull_meV_per_atom": 0, "magnetic_order": "none"}, "notes_on_the_results": {"notes": ["On the potential's vacancy and saddle, r²SCAN found forces of 0.13 eV/Å (rms). Relaxing them in r²SCAN moved atoms by up to 0.08 Å. That took 1 step for the vacancy and 1 step for the saddle.", "In the supercell the potential has 1.24 eV for the saddle that limits its own easiest path, and on the same structures, with no atom moved, a second potential, PET-OMat, has 1.13 eV.", "The search follows a limited number of forms and hops, and can miss a lower path. Of 2 candidate hops, 1 was followed to a saddle."]}, "run_times": {"this_property": ["The learned potential PET-MAD, relaxations and nudged elastic bands for a vacancy's hops (53 atoms, at least 1 path, minima and saddles relaxed again with 323 atoms): 56 s on 16 vCPUs (Intel Xeon).", "The learned potential PET-MAD, finite-difference Hessian to precondition DFT's steps, 2 runs (53 atoms): 51 to 60 s each on 4 vCPUs (AMD EPYC).", "r²SCAN single point, 4 runs (53 atoms, 1 k-point, charged cell): 23 to 69 s each on 4 vCPUs, summing to 2.5 min.", "Together these used 33 vCPU-minutes."]}}